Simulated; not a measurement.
{"formula": "MgHfZr4", "space_group": "P2_1/m", "property": "magnetic ground state among collinear orders", "method": {"name": "r²SCAN", "program": "dft", "known_error": "On metals with no moment on V to Ni or in an f shell in our tests, it told rightly whether a magnet has a net moment or is an antiferromagnet in 4 of 7, gave moments to 7 of 18 that have no magnetic order, and made weak magnets' moments several times too large. Its competing phases and elements may have used any of our builds. Put on one zero, their energies agreed within 0.13 meV per atom in nine of ten, but about one magnetic run in fifty ended in another state."}, "notes": ["The moments are spins alone, and a site's is that within a sphere whose radius is about 0.4 of its atom's shortest bond.", "A label such as Zr1 counts that element's sites, in the structure's order.", "The values with spin–orbit coupling rest on a further run, with no atom moved and the spins started along c. All the others leave it out.", "r²SCAN can give a metal moments that are too large, or that the real one lacks, and can choose the wrong order."], "caution": "Some of these results are doubtful; see the notes after them.", "values": {"magnetic_order": "antiferromagnetic", "kind_of_order_is_decided_in_this_method": true, "net_moment_μB_per_formula_unit": 0.0, "site_moments_μB": {"Hf": [0.12, -0.12], "Zr1": [0.53, -0.53], "Zr2": [0.13, -0.13]}, "with_spin_orbit": {"sizes_of_spin_moments_μB": {"Zr": {"from": 0.0, "to": 0.53}}}, "without_it_on_the_same_k_points": {"sizes_of_spin_moments_μB": {"Zr": {"from": 0.0, "to": 0.53}}}, "list_of_orders": [{"order": "the ground state's order (spins opposed in all of the Zr1–Zr1 pairs at 3.18 Å, all at 5.59 Å and none at 7.77 Å)", "energy_meV_per_magnetic_atom": -13.9}, {"order": "spins opposed in all of the Zr1–Zr1 pairs at 3.18 Å, all at 5.59 Å and all at 7.77 Å", "energy_meV_per_magnetic_atom": -11.3}, {"order": "spins opposed in half of the Zr1–Zr1 pairs at 3.18 Å, all at 5.59 Å and none at 7.77 Å", "energy_meV_per_magnetic_atom": -8.5}, {"order": "spins opposed in all of the Zr1–Zr1 pairs at 3.18 Å, none at 5.59 Å and none at 7.77 Å", "energy_meV_per_magnetic_atom": -8.4}, {"order": "parallel spins (0.3 μB on Zr)", "energy_meV_per_magnetic_atom": 0}]}, "structure": {"cell": {"a": 5.603, "b": 6.373, "c": 7.769, "beta": 90.23}, "sites": [["Mg", "2a", 0, 0, 0], ["Hf", "2e", 0.171, 0.25, 0.6646], ["Zr", "2e", 0.4985, 0.25, 0.0007], ["Zr", "2e", 0.8398, 0.25, 0.3379], ["Zr", "4f", 0.335, 0.5012, 0.3411]], "relaxed_in": "r²SCAN", "starting_structure": "a calculated one from the Alexandria database"}, "ground_state": {"method": "r²SCAN", "program": "dft", "energy_above_hull_meV_per_atom": 115}, "notes_on_the_results": {"notes": ["By their coarse meshes of k-points, the list's energies can be several meV off.", "Spins are opposed in all of the Zr1–Zr1 pairs at 3.19 Å. The spins form alternating (120) layers, 2.8 Å apart.", "This is the lowest state found from 13 collinear starts. The list's distances and energies, per magnetic atom, are from rougher runs with fewer k-points, on the structure relaxed from parallel spins. With the two compared states relaxed and with the full k-points, this state lies 14.7 meV per magnetic atom below parallel spins. The list leaves out further states, from −6.3 up. The atoms that count as magnetic here are 1/4 of the Zr."]}}